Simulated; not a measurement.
{"formula": "C8H23AgN2O5", "space_group": "P-1", "property": "Bader charges", "method": {"name": "r²SCAN+rVV10, with Bader's analysis of the density", "program": "our DFT code", "known_error": "In our tests on over 100 crystals, our DFT code's and VASP's mean charges of an element differed by 0.01 e in the median, and by about 0.3 e at most, in perchlorates, where our DFT code's match a calculation with all the electrons."}, "notes": ["Sites are numbered by element in the order of the structure's list, and are given only where an element's atoms differ by 0.05 e or more.", "A Bader charge is not an oxidation state: in a salt it's usually smaller, and in an alloy it also counts how the atoms share the space.", "Our own script averages the atoms' charges, and gives any maximum of the density on a bond between two like atoms of a non-metal or metalloid to those atoms.", "The remaining notes are on the crystal's structure and ground state.", "r²SCAN+rVV10 puts Cu's and Ag's filled d levels too high, so such a compound's gap is typically 0.6 to 1.1 eV too narrow, and can close."], "structure": {"cell": {"a": 5.906, "b": 9.642, "c": 11.966, "alpha": 105.85, "beta": 97.89, "gamma": 99.66}, "sites": [["Ag", "2i", 0.0554, 0.1899, 0.2537], ["C", "2i", 0.1077, 0.9322, 0.401], ["C", "2i", 0.1362, 0.0365, 0.6216], ["C", "2i", 0.1634, 0.9077, 0.5213], ["C", "2i", 0.2716, 0.5298, 0.4651], ["C", "2i", 0.3913, 0.6657, 0.1126], ["C", "2i", 0.4214, 0.4834, 0.3737], ["C", "2i", 0.4184, 0.6102, 0.5879], ["C", "2i", 0.4522, 0.3057, 0.972], ["O", "2i", 0.1038, 0.853, 0.9725], ["O", "2i", 0.1129, 0.4471, 0.7886], ["O", "2i", 0.234, 0.2863, 0.9401], ["O", "2i", 0.3898, 0.0625, 0.1604], ["O", "2i", 0.4509, 0.7004, 0.9282], ["N", "2i", 0.1756, 1.0025, 0.7346], ["N", "2i", 0.2661, 0.4, 0.2592], ["H", "2i", 0.0274, 0.2019, 0.0035], ["H", "2i", 0.0435, 0.8084, 0.5234], ["H", "2i", 0.1221, 0.8356, 0.3309], ["H", "2i", 0.1385, 0.3819, 0.8368], ["H", "2i", 0.1616, 0.0907, 0.8016], ["H", "2i", 0.1552, 0.4291, 0.4668], ["H", "2i", 0.1554, 0.4632, 0.2361], ["H", "2i", 0.2251, 0.5386, 0.8327], ["H", "2i", 0.1585, 0.5973, 0.436], ["H", "2i", 0.2092, 0.7856, 0.9523], ["H", "2i", 0.2338, 0.027, 0.3958], ["H", "2i", 0.2655, 0.1357, 0.6263], ["H", "2i", 0.2344, 0.5811, 0.0662], ["H", "2i", 0.3405, 0.888, 0.5371], ["H", "2i", 0.2795, 0.9896, 0.0919], ["H", "2i", 0.3415, 0.9864, 0.7557], ["H", "2i", 0.3054, 0.6402, 0.6521], ["H", "2i", 0.3617, 0.3752, 0.1943], ["H", "2i", 0.3337, 0.7676, 0.1508], ["H", "2i", 0.4449, 0.1437, 0.1304], ["H", "2i", 0.4703, 0.286, 0.4117], ["H", "2i", 0.484, 0.6348, 0.184], ["H", "2i", 0.4682, 0.4172, 0.6347]], "relaxed_in": "r²SCAN+rVV10", "starting_structure": "a measured one from the Crystallography Open Database"}, "values": {"mean_charges_e": {"Ag": 0.53, "C": 0.3, "O": -1.27, "N": -1.13, "H": 0.25}, "charges_of_unlike_sites_e": {"C1": 0.01, "C2": 0.37, "C3": 0.01, "C4": 0.01, "C5": -0.06, "C6": 0.37, "C7": 0.01, "C8": 1.7, "H1": 0.63, "H2": 0.0, "H3": 0.02, "H4": 0.62, "H5": 0.42, "H6": 0.0, "H7": 0.45, "H8": 0.61, "H9": 0.02, "H10": 0.61, "H11": 0.0, "H12": 0.0, "H13": 0.06, "H14": 0.0, "H15": 0.63, "H16": 0.46, "H17": 0.01, "H18": 0.43, "H19": 0.06, "H20": 0.61, "H21": -0.01, "H22": 0.04, "H23": 0.0}, "mean_basin_volumes_Å3": {"Ag": 22.8, "C": 7.6, "O": 18.1, "N": 12.6, "H": 5.0}}, "ground_state": {"method": "r²SCAN+rVV10", "program": "our DFT code", "energy_above_hull_meV_per_atom": 72, "magnetic_order": "none"}, "notes_on_the_results": {"notes": ["The remaining notes are on the crystal's structure and ground state.", "Its volume ends 8% smaller than in the measured structure from which it began. The calculation leaves out thermal and zero-point expansion."]}, "run_times": {"this_property": ["Our DFT code, r²SCAN+rVV10 single point with Bader charges (78 atoms, 72 k-points): 43 s on 16 vCPUs (AMD EPYC)."]}}